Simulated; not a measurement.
{"formula": "Fr2TiF6", "space_group": "P-3m1", "property": "orbital make-up of the electronic states", "method": {"name": "r²SCAN+U (U = 1.4 eV on Ti), with Löwdin's projections of the states", "program": "our DFT code", "known_error": "In our tests on eleven compounds of Cr to Ni, VASP's U, which acts on other orbitals than our DFT code's, gave the d states 1 to 9 points more of the valence edge, in one made the lowest empty state another band's, and moved the d states' centre up by up to 0.4 eV and the anion's p down by up to 0.6 in the five where those were compared, while another choice of orbitals often changes a share by 10 to 60% of itself."}, "notes": ["Our DFT code projects the states on free atoms' orbitals, made orthogonal by Löwdin's method, and our own script averages over energy, so counts and shares are approximate.", "A shell's centre is the mean energy of the middle 80% of its filled states, over all its element's atoms, and its marks are the means around their 10% and 90% points. Its count includes its share of the bonds, so a formally empty shell has one too.", "What a shell has below the lowest energy that is counted, as in the 2s bands of N, O and F, is left out, so its count can be short.", "Energies are from the valence-band top, and states are counted down to −12 eV. A shell may have gaps between its marks, so its centre is a mean and needn't be a level. Weight in a distant band can pull a mark far out, and the centre too.", "The U lowers the filled states of the shell that it acts on and raises the empty ones, so these figures depend on its size.", "The shares of the highest filled and the lowest empty state are means over any states that are degenerate with them. Those within 0.3 eV can differ, since a flatter band nearby can outweigh that state.", "The rest of the states lies in shells that aren't named, such as most elements' outer s, or in no orbital, as between the atoms. Most metals' empty p shells aren't projected on, so their neighbours' counts and shares take in part of that weight.", "The values leave out spin–orbit coupling.", "The remaining notes are on the crystal's structure and ground state.", "Nearly all the compounds of Fr from which the hull is built are copies of like elements' compounds, so a missing competing phase is likelier than usual.", "In our tests on five chlorides and bromides, the gap in r²SCAN with a U was up to 1.5 eV too narrow. We have tested no fluoride, whose gap may be several eV too narrow.", "With spin–orbit coupling a gap in r²SCAN+U is usually too narrow, so it needn't be nearer the real one than the gap without."], "structure": {"cell": {"a": 6.347, "c": 5.064}, "sites": [["Fr", "2d", "1/3", "2/3", 0.2999], ["Ti", "1a", 0, 0, 0], ["F", "6i", 0.1417, 0.8583, 0.7917]], "relaxed_in": "r²SCAN+U (U = 1.4 eV on Ti)", "starting_structure": "a guess, made by putting other elements into another crystal's structure, with its cell estimated from like compounds, by learned potentials and a fit to DFT's volumes"}, "values": {"filled_shells": {"Ti 3d": {"electrons_per_atom": 1.7, "centre_eV": -2.22, "lower_mark_eV": -3.2, "upper_mark_eV": -1.4}, "F 2p": {"electrons_per_atom": 5.6, "centre_eV": -1.07, "lower_mark_eV": -2.7, "upper_mark_eV": -0.1}}, "shares_within_0.3_eV_of_the_valence_band_top_percent": {"F 2p": 96, "the rest": 4}, "shares_within_0.3_eV_of_the_conduction_band_bottom_percent": {"Ti 3d": 82, "F 2p": 15, "the rest": 3}, "shares_of_the_highest_filled_state_percent": {"F 2p": 97, "the rest": 3}, "shares_of_the_lowest_empty_state_percent": {"Ti 3d": 82, "F 2p": 13, "the rest": 5}}, "ground_state": {"method": "r²SCAN+U", "program": "our DFT code", "energy_above_hull_meV_per_atom": 0, "magnetic_order": "none"}, "run_times": {"this_property": ["Our DFT code, r²SCAN+U single point with density of states (9 atoms, 5×5×5 k-mesh, 1,100-point k-mesh for the density of states): 10 s on 16 vCPUs (Intel Xeon)."]}}